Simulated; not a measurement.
{"formula": "AgAu3S2", "space_group": "R-3m", "property": "Mössbauer parameters", "of": {"nucleus": "197Au"}, "method": {"name": "r²SCAN+rVV10", "program": "dft", "known_error": "Those of linear gold(I) were 11 to 38% too small, and those of square-planar gold(III) up to 1.9 mm/s off, most of all where the measured one is near zero."}, "notes": ["Spin–orbit coupling is left out, which can move the gradients at and beside Au. In our tests it moved some heavy elements' by next to nothing, and Bi's in Bi₂Se₃ by over half.", "The remaining notes are on the crystal's structure and ground state.", "r²SCAN+rVV10 puts Cu's and Ag's filled d levels too high, so such a compound's gap is typically 0.6 to 1.1 eV too narrow, and can close.", "With spin–orbit coupling a gap in r²SCAN+rVV10 is usually too narrow, so it needn't be nearer the real one than the gap without."], "caution": "The crystal's structure or ground state is in some doubt; see the notes after the results.", "values": {"sites": {"Au": {"isomer_shift_mm_per_s": null, "quadrupole_splitting_mm_per_s": -5.02, "Vzz_1e21_V_per_m2": -47.3, "asymmetry": 0.04, "Vzz_axis": "towards a neighbouring S"}}}, "structure": {"cell": {"a": 6.432, "c": 11.387}, "sites": [["Ag", "3a", 0, 0, 0], ["Au", "9e", 0.5, 0, 0], ["S", "6c", 0, 0, 0.2143]], "relaxed_in": "r²SCAN+rVV10", "starting_structure": "a calculated one, made by putting other elements into a structure from the Materials Project or the Crystallography Open Database and relaxing it with the learned potential PET-OMat"}, "ground_state": {"method": "r²SCAN+rVV10", "program": "dft", "energy_above_hull_meV_per_atom": 34, "magnetic_order": "none"}, "notes_on_the_results": {"notes": ["The parameters are for atoms at rest. Velocities are for the γ ray of 77.3 keV. The splitting has the sign of eQVzz, for the ground level's tabulated quadrupole moment Q of +547 mb (Stone, IAEA, INDC(NDS)-0833, 2021).", "At Au the isomer shift comes out as +2.17 mm/s.", "By Löwdin's projections in the DFT code, Au's d orbitals hold 9.68 electrons, and dxy + dx²−y² − (dxz + dyz)/2 − dz² is +0.25, with z along the axis of Vzz. These counts move charge from anions to cations, so they compare only between sites with like neighbours, and to about 0.03 electron. A positive imbalance makes Vzz more positive, but uneven p orbitals, which aren't counted, often outweigh it.", "The isomer shift is against a source in Pt, from the density at the nucleus by a straight line that is fitted to the measured shifts of 12 sites. It misses those by nearly a fifth of their range, so the shift isn't given as a value.", "The remaining notes are on the crystal's structure and ground state.", "The crystal's relaxation moved far from the starting structure."]}, "run_times": {"this_property": ["r²SCAN+rVV10 single point with electric field gradients (6 atoms, 7×7×7 k-mesh): 16 s on 4 vCPUs (Intel Xeon).", "r²SCAN+rVV10 single point (6 atoms, 7×7×7 k-mesh): 27 s on 4 vCPUs (Intel Xeon).", "Together these used 2.9 vCPU-minutes."]}}